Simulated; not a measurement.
{"formula": "BaMg2GaSi", "space_group": "I4mm", "property": "Bader charges", "method": {"name": "r²SCAN, with Bader's analysis of the density", "program": "our DFT code", "known_error": "In our tests on over 100 crystals, our DFT code's and VASP's mean charges of an element differed by 0.01 e in the median, and by about 0.3 e at most, in perchlorates, where our DFT code's match a calculation with all the electrons."}, "notes": ["A Bader charge is not an oxidation state: in a salt it's usually smaller, and in an alloy it also counts how the atoms share the space.", "Our own script averages the atoms' charges, and gives any maximum of the density on a bond between two like atoms of a non-metal or metalloid to those atoms.", "Electrons between the atoms, as in an electride, count as an atom's unless the density has a maximum there."], "values": {"mean_charges_e": {"Ba": 1.19, "Mg": 1.41, "Ga": -1.87, "Si": -2.13}, "mean_basin_volumes_Å3": {"Ba": 27.9, "Mg": 8.6, "Ga": 38.8, "Si": 40.1}}, "structure": {"cell": {"a": 4.644, "c": 11.496}, "sites": [["Ba", "2a", 0, 0, 0], ["Mg", "4b", 0, 0.5, 0.2453], ["Ga", "2a", 0, 0, 0.3877], ["Si", "2a", 0, 0, 0.6071]], "relaxed_in": "r²SCAN", "starting_structure": "a calculated one from the Open Quantum Materials Database"}, "ground_state": {"method": "r²SCAN", "program": "our DFT code", "energy_above_hull_meV_per_atom": 0, "magnetic_order": "none"}, "run_times": {"this_property": ["Our DFT code, r²SCAN single point with Bader charges (5 atoms, 864 k-points): 20 s on 4 vCPUs (AMD EPYC)."]}}